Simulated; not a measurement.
{"formula": "BiGaAl2S6", "space_group": "C2/c", "property": "phonon spectrum", "method": {"name": "harmonic phonons by finite displacements in r²SCAN+rVV10", "program": "The DFT code for the forces and phonopy 4.13 for the interpolation, with our own scripts for the force constants and sums", "known_error": "In our tests of r²SCAN on insulators without moments, the highest optical frequency at Γ, without any longitudinal shift, was typically 1.3% from the measured one (91 crystals) and the entropy at 298 K 1.2% (62), with nine in ten within about 6 and 4%, but one soft polar mode was 30% too low."}, "notes": ["The force constants are from frozen waves at 6 distinct wavevectors, on a superlattice that is at least 13 Å across.", "The LO–TO splitting is from Born charges and ε∞ found by perturbation theory with r²SCAN.", "The optical frequencies at Γ are without the shift of the longitudinal modes.", "The sums over the modes are given whether or not the crystal survives to each temperature, and leave out anharmonicity and thermal expansion.", "An instability between the calculated wavevectors could be missed, as could a weak one to a uniform strain.", "The Debye temperature is that of a Debye spectrum with the same mean frequency, and can lie far from the usual one, which rests on the sound waves.", "The dispersion's lines are in the reciprocal axes of the conventional cell, and run from Γ up to the wave that doubles the primitive cell. A point with * is interpolated, which is least sure for the lowest branches, and can make a real mode imaginary. At ζ = 0 the longitudinal modes have their shift for that direction.", "Wavevectors q are in the reciprocal axes of the conventional cell.", "The vibrations are calculated without spin–orbit coupling, which can shift them with such heavy atoms.", "The remaining notes are on the crystal's structure and ground state.", "Without spin–orbit coupling, the gap in r²SCAN+rVV10 of a compound of Pb, Bi or Po can be far wider than the real one, as it is in PbTe and Bi₂Te₃.", "With spin–orbit coupling a gap in r²SCAN+rVV10 is usually too narrow, so it needn't be nearer the real one than the gap without."], "values": {"has_imaginary_modes": false, "highest_frequency_cm-1": 555, "optical_frequencies_at_gamma_cm-1": [32, 37, 57, 66, 68, 73, 76, 80, 100, 105, 115, 127, 130, 133, 134, 137, 141, 152, 154, 154, 168, 179, 184, 193, 200, 216, 227, 230, 243, 244, 254, 260, 262, 267, 278, 291, 305, 306, 307, 313, 315, 321, 322, 334, 342, 360, 373, 390, 396, 408, 413, 424, 457, 498, 507, 519, 538], "highest_longitudinal_frequency_at_gamma_cm-1": 555, "frequencies_at_zone_boundary_cm-1": {"q = (1/2, 1/2, 0)": [20, 25, 31, 38, 45, 54, 57, 70, 73, 76, 80, 103, 104, 109, 123, 125, 135, 136, 141, 146, 148, 160, 160, 168, 170, 188, 192, 200, 215, 233, 236, 236, 248, 249, 260, 262, 274, 279, 292, 302, 305, 310, 314, 317, 321, 324, 336, 342, 363, 373, 389, 396, 408, 420, 424, 458, 499, 516, 534, 539], "q = (1/2, 1/2, 1/2)": [21, 34, 50, 51, 62, 64, 68, 78, 80, 84, 89, 96, 97, 104, 118, 122, 125, 132, 133, 146, 157, 159, 159, 169, 187, 193, 202, 209, 217, 218, 233, 237, 239, 240, 267, 270, 280, 280, 290, 291, 306, 308, 314, 317, 319, 323, 335, 336, 364, 367, 386, 387, 432, 434, 451, 452, 505, 507, 531, 531], "q = (1, 0, 0)": [26, 27, 34, 38, 48, 67, 67, 68, 73, 74, 83, 93, 98, 104, 123, 126, 130, 135, 136, 149, 155, 161, 165, 167, 171, 189, 195, 198, 217, 231, 231, 243, 243, 251, 258, 262, 273, 277, 290, 304, 307, 307, 311, 314, 319, 330, 332, 344, 363, 373, 388, 396, 409, 417, 425, 459, 499, 512, 515, 550], "q = (0, 0, 1/2)": [27, 27, 53, 53, 63, 63, 74, 74, 81, 81, 91, 91, 104, 104, 120, 120, 125, 125, 140, 140, 154, 154, 164, 164, 196, 196, 205, 205, 217, 217, 237, 237, 239, 239, 269, 269, 279, 279, 288, 288, 306, 306, 318, 318, 320, 320, 336, 336, 365, 365, 386, 386, 438, 438, 450, 450, 502, 502, 532, 532], "q = (1, 0, 1/2)": [28, 28, 52, 52, 63, 63, 76, 76, 80, 80, 91, 91, 104, 104, 115, 115, 125, 125, 147, 147, 154, 154, 168, 168, 189, 189, 209, 209, 216, 216, 235, 235, 238, 238, 268, 268, 282, 282, 290, 290, 305, 305, 314, 314, 322, 322, 336, 336, 366, 366, 386, 386, 431, 431, 452, 452, 505, 505, 532, 532]}, "dispersion_cm-1": {"(ζ, 0, 0)": {"ζ = 0": [0, 0, 0, 32, 43, 57, 66, 68, 73, 80, 83, 102, 105, 115, 127, 130, 133, 134, 137, 141, 152, 154, 155, 168, 179, 184, 193, 200, 216, 227, 235, 243, 244, 254, 260, 262, 267, 278, 291, 305, 307, 307, 313, 321, 322, 323, 334, 342, 365, 373, 390, 397, 408, 424, 435, 457, 499, 507, 519, 538], "ζ = 1/2*": [18, 21, 26, 28, 38, 62, 66, 68, 70, 77, 83, 97, 100, 110, 122, 131, 132, 137, 139, 144, 150, 156, 162, 170, 174, 186, 193, 200, 216, 230, 232, 244, 244, 251, 259, 262, 271, 276, 290, 302, 307, 310, 314, 317, 320, 326, 333, 342, 364, 373, 389, 397, 408, 424, 429, 457, 499, 509, 518, 544], "ζ = 1": [26, 27, 34, 38, 48, 67, 67, 68, 73, 74, 83, 93, 98, 104, 123, 126, 130, 135, 136, 149, 155, 161, 165, 167, 171, 189, 195, 198, 217, 231, 231, 243, 243, 251, 258, 262, 273, 277, 290, 304, 307, 307, 311, 314, 319, 330, 332, 344, 363, 373, 388, 396, 409, 417, 425, 459, 499, 512, 515, 550]}, "(0, ζ, 0)": {"ζ = 0": [0, 0, 0, 32, 37, 57, 66, 68, 73, 76, 83, 100, 105, 115, 127, 133, 134, 137, 141, 141, 154, 154, 155, 168, 179, 184, 193, 200, 216, 230, 231, 244, 245, 254, 260, 262, 278, 285, 291, 305, 307, 308, 313, 315, 322, 328, 334, 342, 360, 373, 390, 396, 408, 413, 424, 457, 498, 519, 538, 555], "ζ = 1/2*": [19, 25, 33, 41, 47, 54, 61, 68, 74, 78, 79, 102, 107, 110, 121, 124, 135, 136, 143, 145, 150, 160, 161, 168, 170, 188, 193, 200, 216, 232, 235, 237, 248, 249, 259, 263, 277, 281, 292, 305, 305, 307, 312, 314, 321, 328, 334, 343, 362, 373, 388, 396, 409, 416, 424, 458, 499, 517, 528, 551], "ζ = 1": [26, 27, 34, 38, 48, 67, 67, 68, 73, 74, 83, 93, 98, 104, 123, 126, 130, 135, 136, 149, 155, 161, 165, 167, 171, 189, 195, 198, 217, 231, 231, 243, 243, 251, 258, 262, 273, 277, 290, 304, 307, 307, 311, 314, 319, 330, 332, 344, 363, 373, 388, 396, 409, 417, 425, 459, 499, 512, 515, 550]}, "(0, 0, ζ)": {"ζ = 0": [0, 0, 0, 32, 38, 57, 68, 69, 73, 79, 80, 105, 106, 115, 127, 130, 134, 136, 137, 141, 152, 154, 159, 168, 179, 193, 200, 216, 220, 227, 230, 243, 244, 254, 260, 267, 269, 278, 291, 305, 307, 307, 313, 315, 321, 322, 334, 342, 364, 373, 390, 405, 408, 424, 441, 457, 500, 507, 519, 538], "ζ = 1/4*": [20, 25, 39, 41, 54, 61, 66, 66, 78, 79, 89, 103, 105, 110, 114, 126, 127, 137, 139, 144, 149, 151, 164, 169, 186, 191, 199, 209, 216, 228, 234, 236, 246, 248, 262, 268, 275, 278, 286, 301, 307, 309, 316, 316, 321, 321, 330, 341, 362, 379, 381, 390, 429, 430, 441, 458, 499, 506, 523, 538], "ζ = 1/2": [27, 27, 53, 53, 63, 63, 74, 74, 81, 81, 91, 91, 104, 104, 120, 120, 125, 125, 140, 140, 154, 154, 164, 164, 196, 196, 205, 205, 217, 217, 237, 237, 239, 239, 269, 269, 279, 279, 288, 288, 306, 306, 318, 318, 320, 320, 336, 336, 365, 365, 386, 386, 438, 438, 450, 450, 502, 502, 532, 532]}}, "density_of_states": {"bin_width_cm-1": 40, "percent_of_modes": [5, 11, 9, 12, 8, 9, 9, 12, 6, 7, 4, 2, 4, 3]}, "mean_frequency_cm-1": 235, "mean_frequency_by_element_cm-1": {"Bi": 78, "Ga": 178, "Al": 315, "S": 244}, "debye_temperature_of_the_mean_frequency_K": 451, "widest_gap_cm-1": 39, "branch_groups": [{"branches": 48, "range_cm-1": [0, 344], "kinetic_energy_percent": {"S": 63, "Al": 14, "Bi": 12, "Ga": 11}}, {"branches": 8, "range_cm-1": [360, 459], "kinetic_energy_percent": {"S": 56, "Al": 37}}, {"branches": 4, "range_cm-1": [498, 555], "kinetic_energy_percent": {"Al": 63, "S": 36}}], "zero_point_energy_meV_per_atom": 43.7, "vibrational_free_energy_meV_per_atom": {"50 K": 43, "100 K": 39, "200 K": 23, "298 K": -3, "600 K": -122, "1000 K": -339}, "vibrational_entropy_J_per_K_mol_atoms": {"50 K": 4.0, "100 K": 10.1, "200 K": 21.0, "298 K": 29.2, "600 K": 45.5, "1000 K": 57.9}, "isochoric_heat_capacity_J_per_K_mol_atoms": {"50 K": 5.9, "100 K": 12.1, "200 K": 19.2, "298 K": 21.9, "600 K": 24.1, "1000 K": 24.6}, "isochoric_specific_heat_at_298_K_J_per_g_K": 0.417, "mean_on_site_force_constant_N_per_m": {"Bi": 117, "Ga": 180, "Al": 198, "S": 139}, "rms_displacement_along_one_axis_at_298_K_Å": {"Bi": 0.146, "Ga": 0.128, "Al": 0.135, "S": 0.141}, "rms_displacement_along_one_axis_at_0_K_Å": {"Bi": 0.04, "Ga": 0.047, "Al": 0.057, "S": 0.057}, "rms_displacement_by_axis_at_298_K_Å": {"Bi": {"a": 0.191, "b": 0.113, "c": 0.11}, "Ga": {"a": 0.146, "b": 0.113, "c": 0.111}, "Al": {"a": 0.163, "b": 0.113, "c": 0.11}, "S": {"a": 0.153, "b": 0.133, "c": 0.137}}}, "structure": {"cell": {"a": 12.534, "b": 12.477, "c": 6.73, "beta": 112.03}, "sites": [["Bi", "4e", 0, 0.0899, 0.25], ["Ga", "4e", 0, 0.8161, 0.25], ["Al", "8f", 0.0802, 0.4148, 0.1289], ["S", "8f", 0.1195, 0.43, 0.4915], ["S", "8f", 0.1253, 0.2528, 0.0636], ["S", "8f", 0.1287, 0.0685, 0.688]], "relaxed_in": "r²SCAN+rVV10", "starting_structure": "a calculated one from the Alexandria database"}, "ground_state": {"method": "r²SCAN+rVV10", "program": "dft", "energy_above_hull_meV_per_atom": 82, "magnetic_order": "none"}, "notes_on_the_results": {"notes": ["The zone's boundary is listed only where a wave doubles the cell. The softest mode there has 57% of its kinetic energy on Bi and 37% on S. S moves furthest."]}, "run_times": {"this_property": ["r²SCAN+rVV10 single point, 141 runs: from 9 s (20 atoms, 64 k-points) to 44 s (40 atoms, 32 k-points) on 16 vCPUs, summing to 66 min.", "r²SCAN DFPT permittivity and Born charges with their ground state (20 atoms, 36 k-points, further k-points of its own for the field's response): 19 s on 16 vCPUs (AMD EPYC).", "phonopy, phonon spectrum and thermal properties from given force constants (20 atoms): 11 s on 4 vCPUs (Intel Xeon).", "phonopy, phonon density of states from given force constants (20 atoms): 4 s on 4 vCPUs (Intel Xeon).", "phonopy, phonon dispersion from given force constants (20 atoms): 3 s on 4 vCPUs (Intel Xeon).", "Together these used 18 vCPU-hours."]}}